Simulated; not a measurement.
{"formula": "Bi4VTe7", "space_group": "P-3m1", "property": "band gap and magnetic moments under pressure", "method": {"name": "r²SCAN+rVV10, from cells of slightly less and more volume with the shape and atoms relaxed, at 0 K", "program": "dft", "known_error": "In our tests of r²SCAN on nine mostly stiff crystals without moments, the gap's dE/d ln V was on average 1.0 eV from the measured one and its dE/dP 7 meV per GPa, though a soft crystal's error per GPa can be many times that, and those tests say nothing of a magnet's slopes."}, "notes": ["Its molecules, chains or layers are only weakly bound to one another, so the modulus, and any slope per GPa, is rough.", "The remaining notes are on the crystal's structure and ground state.", "Without spin–orbit coupling, the gap in r²SCAN+rVV10 of a compound of Pb, Bi or Po can be far wider than the real one, as it is in PbTe and Bi₂Te₃.", "With spin–orbit coupling a gap in r²SCAN+rVV10 is usually too narrow, so it needn't be nearer the real one than the gap without.", "r²SCAN+rVV10 can choose the wrong magnetic order, or give one to a crystal that really has none."], "caution": "Some of these results are doubtful; see the notes after them.", "values": {"gap_slope_with_pressure_meV_per_GPa": 35.5, "gap_slope_with_log_volume_eV": -1.04, "least_direct_gap_slope_with_log_volume_eV": -0.01, "log_moment_slope_with_log_volume": 0.03, "hydrostatic_bulk_modulus_GPa": 29.3}, "structure": {"cell": {"a": 4.337, "c": 24.311}, "sites": [["Bi", "2d", "1/3", "2/3", 0.1478], ["Bi", "2d", "1/3", "2/3", 0.4151], ["V", "1a", 0, 0, 0], ["Te", "1b", 0, 0, 0.5], ["Te", "2c", 0, 0, 0.2185], ["Te", "2d", "1/3", "2/3", 0.6564], ["Te", "2d", "1/3", "2/3", 0.9401]], "relaxed_in": "r²SCAN+rVV10", "starting_structure": "a calculated one from the Open Quantum Materials Database"}, "ground_state": {"method": "r²SCAN+rVV10", "program": "dft", "energy_above_hull_meV_per_atom": 23, "band_gap_eV": 0.51, "band_gap_with_spin_orbit_eV": 0.0, "magnetic_order": "ferromagnetic", "kind_of_order_is_decided_in_this_method": false}, "notes_on_the_results": {"notes": ["With 2% less and more volume (steps of 0.02 in ln V), and the shape and atoms relaxed, in the same magnetic order, the pressure changes by +0.65 and −0.52 GPa, which is a bulk modulus of 29.3 GPa. Each 1% of volume changes a by 0.17% and c by 0.66%.", "The r²SCAN+rVV10 gap changes by +18 meV when squeezed and by −24 meV when stretched, so dE/d ln V is −1.04 eV and dE/dP is 35.5 meV per GPa.", "The least direct gap changes by −1 meV when squeezed and by −1 meV when stretched, so its dE/d ln V is −0.01 eV and its dE/dP is 0.2 meV per GPa. The two sides differ, so that slope is rough.", "The integral of the spin density's size, which is 0.29 μB per atom, changes by −0.05% when squeezed and by +0.08% when stretched, so d ln m/d ln V is 0.03. The net moment doesn't change.", "A slope of under 1 eV in the volume is within the method's error, so even its sign is unsure.", "Spin–orbit coupling closes the gap in r²SCAN+rVV10, so these values, which leave it out, may be far off.", "The remaining notes are on the crystal's structure and ground state.", "The magnetic order is undecided, since the lowest states are too close to rank with confidence."]}, "run_times": {"this_property": ["r²SCAN+rVV10 relaxation in a fixed cell, 5 runs (12 atoms, 144 k-points, spin-polarised): from 14 s (4 steps) to 86 s (5 steps) on 16 vCPUs, summing to 2.8 min.", "r²SCAN+rVV10 single point with band energies, 3 runs (12 atoms, 144 k-points, bands at 29 k-points, spin-polarised): 10 to 22 s each on 16 vCPUs, summing to 50 s.", "Together these used 58 vCPU-minutes."]}}